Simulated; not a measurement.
{"formula": "SrYMgIn", "space_group": "F-43m", "property": "optical response and colour of a metal", "method": {"name": "r²SCAN", "program": "dft", "known_error": "In our tests on 21 metals, its reflectance near 633 nm missed the measured one by 4 percentage points in the median, but by 19 to 28 in copper, TiN and AuAl₂, and in an earlier test by 38 in VN."}, "notes": ["The spectrum is that of independent particles, without local fields or spin–orbit coupling. The free electrons' damping isn't calculated, but taken as 0.1 eV. The transitions between bands are smeared by 0.1 eV, and their lifetimes, which would smooth peaks and dips, are left out.", "A reflectance is a flat surface's at normal incidence, and the colour is that of its mirror reflection in daylight. They and ε are means over polarisations. The film is free-standing and has that mean ε, and the sunlight is AM1.5G. The sphere is far smaller than the wavelength, and a value for a range is a mean over photon energy.", "The lowest plasmon is taken as the first energy at which ε₁ rises through zero with an ε₂ under 2, or under 5 if that zero is sharp. The strongest peak of energy loss can lie far higher. Over 8 eV ε₁ often grazes zero, so the plasmon can be many eV wide, and another zero could have counted. Its energy hasn't been tested against measurement."], "structure": {"cell": {"a": 7.833}, "sites": [["Sr", "4a", 0, 0, 0], ["Y", "4b", 0.5, 0.5, 0.5], ["Mg", "4c", 0.25, 0.25, 0.25], ["In", "4d", 0.75, 0.75, 0.75]], "relaxed_in": "r²SCAN", "starting_structure": "a calculated one from the Alexandria database"}, "values": {"unscreened_plasma_energy_of_free_electrons_eV": 2.91, "lowest_plasmon_eV": 10.27, "interband_onset_eV": null, "reflectance_percent": {"450 nm": 57, "550 nm": 55, "633 nm": 58, "650 nm": 59}, "permittivity_at_633_nm": {"ε1": -4.8, "ε2": 19}, "interband_ε2": {"0.5 eV": 27, "0.75 eV": 68, "1 eV": 20, "1.25 eV": 19, "1.5 eV": 21, "2 eV": 18, "3 eV": 9.3, "5 eV": 3.9}, "plasmonic_quality_−ε1/ε2_at_633_nm": 0.25, "colour_CIELAB": {"L*": 80, "a*": 1, "b*": -1, "C*": 1}, "sunlight_absorbed_by_an_opaque_piece_percent": 43, "daylight_through_a_10_nm_film_percent": 26, "absorption_of_a_small_sphere_in_water_um2_per_um3": {"400 to 700 nm": 20, "700 to 1350 nm": 6.2}, "mean_interband_ε2_from_800_to_2500_nm": 33}, "ground_state": {"method": "r²SCAN", "program": "dft", "energy_above_hull_meV_per_atom": 89, "magnetic_order": "none"}, "notes_on_the_results": {"notes": ["The mean ε₁ first rises through zero at 0.44 eV, but with an ε₂ of 34 that is too damped to count as a plasmon. The lowest zero that is sharp, or has little loss, is the plasmon at 10.27 eV.", "Up to 8 eV, the mean ε₂ of the transitions between bands has local peaks of 79 at 0.7 eV and 25 at 1.7 eV. It is already over 1 at 0.3 eV, the lowest energy that is looked at, so no onset is given. A clear window, in which it stays under 1 just above the plasmon, is looked for only where the plasmon lies under 5 eV.", "The absorption of a small sphere of it in water has no strong, clear peak between 0.5 and 5 eV, but rises to 134 μm² per μm³ by 5 eV. The sphere's plasmon needs ε₁ near −3.5 and a small ε₂."]}, "run_times": {"this_property": ["r²SCAN single point with independent-particle optics (4 atoms, 8×8×8 k-mesh, 67 bands, k·p interpolation between the k-points): 26 s on 4 vCPUs (Intel Xeon)."]}}